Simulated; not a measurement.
{"formula": "SnSe", "space_group": "Pnma", "property": "one free layer's structure and bands, and the energy to peel it off the crystal", "method": {"name": "r²SCAN+rVV10, with HSE06 for the gap that is marked so", "program": "dft", "known_error": "In our tests its exfoliation energies lay within the wide scatter of measurements for three crystals and 35% under the one measurement for a fourth, the gaps of 11 monolayers were on average a fifth narrower than tunnelling spectra give on a substrate (which itself narrows them), and the ionisation energies of three dichalcogenides were within 0.15 eV of the usual values on a substrate, so that with the narrow gaps their affinities came out 0.4 to 0.6 eV too large, while wide-gap BN's ionisation energy was 1.5 eV too small. Those tests were all without HSE06."}, "notes": ["X lies along the layer's a, and Y along its b.", "The layer's other figures leave out spin–orbit coupling.", "The layer was relaxed with about 14 Å of vacuum between its images, keeping its symmetry, and wasn't tested for distortions or unstable vibrations. Its cell is converged to about 0.3% by its stress, with any steps made between relaxations in fixed cells.", "The space group and the ground state are the bulk crystal's, as are the sizes of the errors in the later notes, though their warnings about the method hold for the layer too."], "caution": "Some of these results are doubtful; see the notes after them.", "values": {"exfoliation_energy_meV_per_Å2": 32.1, "exfoliation_energy_meV_per_atom": 151, "layer_band_gap_eV": 1.39, "layer_gap_is_direct": false, "layer_least_direct_gap_eV": 1.55, "layer_valence_top_at": "a point 0.8 of the way from Γ to Y", "layer_conduction_bottom_at": "a point 0.8 of the way from Γ to X", "layer_band_gap_hse06_eV": 1.62, "layer_band_gap_with_spin_orbit_eV": 1.3, "layer_ionisation_energy_eV": 4.66, "layer_electron_affinity_eV": 3.27, "layer_magnetic_order": "none", "layer_thickness_between_outermost_nuclei_Å": 2.93, "layer_strain_when_freed_percent": {"least": -1.8, "greatest": 1.1}, "layer_spacing_in_the_crystal_Å": 5.76, "shortest_contact_between_layers_Å": 3.48}, "structure": {"free_layer": {"layer_group_in_its_standard_setting": "pm2_1n", "cell": {"a": 4.167, "b": 4.493, "gamma": 90.0}, "columns": ["element", "x", "y", "height_Å"], "atoms": [["Sn", 0.0, 0.0415, -1.463], ["Sn", 0.5, 0.5415, 1.463], ["Se", 0.5, 0.4585, -1.203], ["Se", 0.0, 0.9585, 1.203]], "relaxed_in": "r²SCAN+rVV10"}, "bulk_crystal": {"cell": {"a": 11.528, "b": 4.121, "c": 4.576}, "sites": [["Sn", "4c", 0.1179, 0.25, 0.1161], ["Se", "4c", 0.3536, 0.25, 0.0145]], "relaxed_in": "r²SCAN+rVV10", "starting_structure": "a calculated one from the Materials Project"}}, "ground_state": {"method": "r²SCAN+rVV10", "program": "dft", "energy_above_hull_meV_per_atom": 0, "magnetic_order": "none"}, "notes_on_the_results": {"notes": ["Where the edges lie is less sure than the gap, since other valleys may come close.", "In HSE06, by the DFT code, at the same positions and without spin–orbit coupling, the layer's gap is 1.62 eV, indirect by 0.16 eV. The crystal's gap in HSE06 is 1.04 eV.", "In the DFT code's r²SCAN+rVV10, the layer's gap is 1.30 eV with spin–orbit coupling and 1.39 eV without.", "The shortest contact between the crystal's layers is Sn–Se, which may be partly a chemical bond, unlike those in the van der Waals crystals of our tests.", "The remaining notes are on the crystal's structure and ground state.", "At its size, the gap in r²SCAN+rVV10 is typically 20 to 40% too narrow, by our tests, and can be under half the real one."]}, "run_times": {"this_property": ["r²SCAN+rVV10 single point, 6 runs: from 8 s (4 atoms, 30 k-points, cell with vacuum) to 25 s (8 atoms, 224 k-points) on 4 vCPUs, summing to 97 s.", "r²SCAN+rVV10 single point, 4 runs (8 atoms, 224 k-points): 10 to 23 s each on 16 vCPUs, summing to 69 s.", "r²SCAN+rVV10 relaxation in a fixed cell, 5 runs (4 atoms, 56 k-points, cell with vacuum): from 21 s (2 steps) to 58 s (5 steps) on 4 vCPUs (AMD EPYC), summing to 3.8 min.", "r²SCAN+rVV10 single point with band energies, 4 runs (4 atoms, 30 k-points, cell with vacuum): from 22 s (bands at 52 k-points) to 26 s (bands at 29 k-points) on 4 vCPUs, summing to 96 s.", "HSE06 single point with band energies, 2 runs (bands at 5 k-points): 2.3 min (4 atoms, 50 k-points) and 3.9 min (8 atoms, 72 k-points) on 16 vCPUs.", "r²SCAN+rVV10+SOC single point with band energies (4 atoms, 24 k-points, bands at 13 k-points, cell with vacuum): 74 s on 4 vCPUs (Intel Xeon).", "Together these used 2.5 vCPU-hours."]}}